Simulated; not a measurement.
{"property": "formation energy and charge levels of a defect in a 2D semiconductor or insulator", "host": "monolayer HfSe₂ (1T)", "formula": "HfSe2", "defect": "Cr on a site of Hf beside a vacancy on a site of Se", "symbol": "Cr_Hf–v_Se", "series": ["Atoms on a site of Hf, beside a vacancy on a site of Se, in monolayer HfSe₂, with what is put in changing", "Monolayers with Cr on the site of a cation beside a vacancy on the site of an anion, with the host changing"], "method": "Plane-wave PAW DFT in our DFT code, on a free-standing monolayer that repeats only in its plane, with no symmetry and no vibrations. r²SCAN+rVV10 made 88 rough relaxations in a cell of 36 sites at one k-point, from different sites, remade bonds, random moves and net spins, and from the lowest neutral shapes among 120 relaxations in a learned potential. The search had no starts from the learned potential PET-MAD. In 3,051 other cases its starts gave a neutral form over 0.1 eV (4% of a typical gap) below the other first starts' in 1.0%, and such a form of another defect in 2.4%. That test covered only neutral states. r²SCAN+rVV10 relaxed the lowest few at each charge in the main cell of 108 sites at Γ, and HSE06, which has no dispersion here, relaxed the lowest few of those, and each charge's shape at the next. r²SCAN+rVV10 also tried HSE06's lowest. rev-vdW-DF2 relaxed only r²SCAN+rVV10's lowest, or failing that HSE06's. Each of these three functionals has its own lattice, which is held. Forces were brought under 0.025 eV/Å. The charges from −2 to +2 were tried. The screened hybrid is a single point on HSE06's structure. It is r²SCAN with a share of exact exchange that follows the sheet's calculated screening, from 8% at short range to 100% at long range. Spin–orbit coupling is only in the values that name it, which are single points with any moment along the normal. Each listed charge's lowest state in the main cell was tested by our DFT code's search for lower electronic states. A charged cell is corrected to a lone defect by our own form of the dielectric-slab correction (after Komsa and others, Phys. Rev. X 4, 031044), with r²SCAN+rVV10's static polarisabilities and the far atoms' potentials.", "lab_check_and_known_error": "This kind missed its lab check for levels, sites and ionisation energies, and passed it for the type of doping. The levels were measured by tunnelling in Mo and W dichalcogenides on substrates, while these sheets are free, and are themselves uncertain by 0.1 to 0.35 eV. With spin–orbit shifts added, HSE06's one-electron levels missed 21 measured depths by 0.30 eV on average (14% of the gap, against a mark of 10%), mostly by being shallower, and ordered 87% of clearly different pairs rightly. Its charge transition levels missed 12 by 0.29 eV (15%), the screened hybrid's by 0.27 (14%), and both ordered only 55% rightly. HSE06 had the measured type of doping in 24 of 26 cases, and the site, shape or spin in 10 of 14, some of them measured on thicker crystals, and two hosts' ionisation energies missed by 3% on average. Before doubtful measurements were set aside those were 25 of 29, 10 of 15 and, for three hosts, 6%. No formation energy was checked against a measurement. In r²SCAN+rVV10, and mostly in Mo and W dichalcogenides, a cell about twice as large moved formation energies and levels by 0.02 eV on average (under 1% of the mean energy or gap), though a shallow carrier's can move by 0.2. In that functional VASP repeated 49 formation energies to 0.02 eV on average (0.7% of their mean size), and 99 levels to under 0.01 eV (0.3% of the gap). In 59 cases from across this kind, a search with three times the starts found an HSE06 state that was over 0.1 eV lower (4% of a typical gap) at 10 of 195 charges, by up to 0.85 eV, though at none in a Mo or W dichalcogenide.", "definitions": "A defect counts as named while its guests stay near their sites and no other atom leaves its own by most of a bond. Other defects of the same atoms, such as swaps, weren't searched in full. Charge transition levels are thermodynamic, between the lowest shapes and spins found at each charge, and include the weakly screened energy of charging a sheet in vacuum. Of the band gaps, only the screened hybrid's and G₀W₀'s have that energy too, so a level just beyond another method's edge (a negative depth) can be inside a free sheet's gap. The screened hybrid's depths can be a few tenths of an eV too large, as its gap is mostly wider than G₀W₀'s and lacks spin–orbit coupling. A substrate or a dielectric would narrow the gap, and make donors and acceptors shallower. A carrier spreads over the cell if its mean weight on the outer half of the atoms is over 60% of that on all. A charge that is only such a carrier isn't counted, and a method that doesn't hold a charge has no value for its levels. A defect that is positive at mid-gap acts as a donor, and one that is negative as an acceptor, while a neutral one may still be a deep trap. There two charges are given where a level lies within 0.1 eV, and a neutral defect's spread carrier counts as given up. The screening length is 2π times the in-plane polarisability. One-electron levels are Kohn–Sham eigenvalues above that method's valence band, aligned by the far atoms with no charge correction. They're among the ten bands on either side of the last filled one, less those that spread over the cell. Without spin or spin–orbit coupling each holds two electrons. HSE06's solid reservoirs have r²SCAN+rVV10's cells, which are scaled to its own minimum unless they hold layers, chains or molecules. In a limit that is rich in one of the host's elements, the monolayer sets the other's, and no further compound is considered. A method in which the monolayer is unstable against its elements has no such limits. Heights count from the bent sheet, and nearest atoms are in Å from the defect's middle, with z along the normal. Moments are Hirshfeld's. A small v is a vacancy.", "notes": ["The functionals differ over magnetic metals, and HSE06 suits them least, so formation energies from metallic Cr are less sure, though the levels don't rest on that. In HSE06, r²SCAN+rVV10 and rev-vdW-DF2 that metal has 3.2, 2.4 and 0.7 μB, and a cohesion of 2.8, 3.7 and 4.3 eV an atom.", "At the charge +2, HSE06 didn't hold a further hole at the defect.", "At the charge -1, r²SCAN+rVV10 didn't hold a further electron at the defect.", "In r²SCAN+rVV10 the level to the charge -2 lies well inside the conduction band, and isn't listed."], "host_values": {"lattice_constants_Å": {"HSE06": [3.771], "r²SCAN+rVV10": [3.755], "rev-vdW-DF2": [3.75]}, "bonds_in_HSE06_Å": {"Hf–Se": [2.68]}, "band_gap_eV": {"HSE06": 1.36, "screened hybrid": 2.06, "r²SCAN+rVV10": 0.95, "rev-vdW-DF2": 0.57, "r²SCAN+rVV10 with spin–orbit coupling": 0.78, "G₀W₀ from r²SCAN, on HSE06's structure": 2.03}, "valence_band_from_the_vacuum_eV": {"HSE06": -6.14, "screened hybrid": -6.49, "r²SCAN+rVV10": -5.9, "rev-vdW-DF2": -5.69, "r²SCAN+rVV10 with spin–orbit coupling": -5.71}, "static_screening_length_in_r²SCAN+rVV10_Å": 133.8, "formation_energy_eV_per_formula_unit": {"HSE06": -4.65, "r²SCAN+rVV10": -4.4, "rev-vdW-DF2": -3.82}}, "formation_energy_when_neutral_eV": {"caution": "Some of these results are doubtful; see the notes after them.", "from bcc Cr, hcp Hf and solid Se (P3_121)": {"HSE06": 4.41, "r²SCAN+rVV10": 4.84, "rev-vdW-DF2": 4.77}, "on the two limits": "They are lower bounds, since a guest's own compounds with the host's elements may form first, which can raise them by several eV.", "Hf-rich, with Cr from bcc Cr": {"HSE06": 2.08, "r²SCAN+rVV10": 2.63, "rev-vdW-DF2": 2.86}, "Se-rich, with Cr from bcc Cr": {"HSE06": -0.24, "r²SCAN+rVV10": 0.43, "rev-vdW-DF2": 0.95}, "notes_on_the_results": {"caution": ["The defect overlaps its images, so this value depends on the cell's size. In r²SCAN+rVV10 it moves by +0.16 eV from Γ to the zone's boundary."]}}, "energy_to_part_it_into_its_two_neutral_defects_eV": {"HSE06": 2.11, "r²SCAN+rVV10": 1.42, "rev-vdW-DF2": 0.81}, "charge_with_the_Fermi_level_at_mid_gap": {"HSE06": "0", "screened hybrid": "+1 or 0", "r²SCAN+rVV10": "+1 or 0", "rev-vdW-DF2": "+1 or 0"}, "charges_stable_within_the_gap": {"HSE06": [1, 0], "screened hybrid": [1, 0]}, "charge_transition_levels": [{"transition": "(+1/0)", "from_the_vacuum_eV": {"HSE06": -5.63, "screened hybrid": -5.54, "r²SCAN+rVV10": -5.43, "rev-vdW-DF2": -5.43, "r²SCAN+rVV10 with spin–orbit coupling": -5.42}, "above_the_valence_band_eV": {"HSE06": 0.51, "screened hybrid": 0.95, "r²SCAN+rVV10": 0.47, "rev-vdW-DF2": 0.27, "r²SCAN+rVV10 with spin–orbit coupling": 0.29}, "below_the_conduction_band_eV": {"HSE06": 0.85, "screened hybrid": 1.1, "r²SCAN+rVV10": 0.49, "rev-vdW-DF2": 0.3, "r²SCAN+rVV10 with spin–orbit coupling": 0.49}}], "agreement_of_the_methods": "HSE06, r²SCAN+rVV10 and rev-vdW-DF2 agree on the sign of the formation energy from the elements, and span 0.43 eV, or 9% of the largest. HSE06, screened hybrid, r²SCAN+rVV10 and rev-vdW-DF2 agree on its charge at mid-gap, though a level lies close to there. From the vacuum, the 4 functionals' (+1/0) levels span 0.20 eV, or 15% of HSE06's gap.", "states": [{"charge": 1, "method": "HSE06", "net_spin_μB": 3, "structure": "One Cr lies 0.13 Å along the normal and 0.26 Å sideways from a site of Hf, with 5 Se at 2.45, 2.53 (×2) and 2.55 (×2) Å and 4 Hf at 3.56 (×2) and 3.71 (×2) Å. A site of Se is empty, and around it Hf–Hf is 4.32 Å, against 3.77 Å in the perfect sheet. The two sites are 2.68 Å apart. The sheet bends by 0.2 Å across the cell.", "largest_moments_μB": ["Cr 3.12", "Se -0.08"], "Bader_charges_e": ["Cr +1.25"], "one_electron_levels_in_the_gap_eV": {"HSE06": ["1.23: up, empty, 37% on Cr, 37% on Se, 26% on Hf"], "r²SCAN+rVV10 with spin–orbit coupling": ["0.60: empty"]}, "charge_correction_eV": 0.43, "nearest_atoms": ["Cr 0.00 -1.22 -0.20", "Se 0.00 -3.22 -1.61", "Se 1.77 -2.00 1.44", "Se -1.77 -2.00 1.44", "Se 1.74 0.08 -1.52", "Se -1.74 0.08 -1.52", "Hf -2.16 2.43 -0.40", "Hf 2.16 2.43 -0.40", "Hf 1.88 -4.23 0.01", "Hf -1.88 -4.23 0.01", "Se -1.88 4.37 1.36", "Se 1.88 4.37 1.36", "Se 3.69 1.29 1.41", "Se -3.69 1.29 1.41", "Hf -3.70 -0.97 -0.06", "Hf 3.70 -0.97 -0.06", "Se 0.00 3.33 -1.66"]}, {"charge": 0, "method": "HSE06", "net_spin_μB": 4, "structure": "One Cr lies 0.08 Å along the normal and 0.19 Å sideways from a site of Hf, with 5 Se at 2.59 (×4) and 2.71 Å and 4 Hf at 3.53 (×2) and 3.66 (×2) Å. A site of Se is empty, and around it Hf–Hf is 4.30 Å, against 3.77 Å in the perfect sheet. The two sites are 2.68 Å apart.", "largest_moments_μB": ["Cr 3.71"], "Bader_charges_e": ["Cr +1.09"], "one_electron_levels_in_the_gap_eV": {"HSE06": ["0.17: up, filled, 56% on Se, 33% on Cr, 11% on Hf"], "r²SCAN+rVV10 with spin–orbit coupling": ["0.36: filled"]}, "nearest_atoms": ["Cr 0.00 -1.18 -0.19", "Se 1.82 -2.07 1.44", "Se -1.82 -2.07 1.44", "Se 1.78 0.08 -1.59", "Se -1.78 0.08 -1.59", "Se 0.00 -3.37 -1.78", "Hf -2.15 2.37 -0.41", "Hf 2.15 2.37 -0.41", "Hf 1.82 -4.20 -0.13", "Hf -1.82 -4.20 -0.13", "Hf -3.66 -1.00 -0.07", "Hf 3.66 -1.00 -0.08", "Se -1.88 4.32 1.38", "Se 1.88 4.32 1.37", "Se 3.69 1.25 1.40", "Se -3.69 1.25 1.40", "Se 0.00 3.31 -1.66"]}], "lowest_neutral_shapes_of_the_search": [{"method": "r²SCAN+rVV10, roughly, in the small cell", "above_the_lowest_eV": 0.0, "net_spin_μB": 4, "structure": "One Cr lies 0.07 Å along the normal and 0.21 Å sideways from a site of Hf, with 5 Se at 2.58 (×3), 2.59 and 2.64 Å and 4 Hf at 3.50 (×2) and 3.66 (×2) Å. A site of Se is empty, and around it Hf–Hf is 4.24 Å, against 3.75 Å in the perfect sheet. The two sites are 2.67 Å apart."}, {"method": "r²SCAN+rVV10, roughly, in the small cell", "above_the_lowest_eV": 2.24, "net_spin_μB": 0, "structure": "One Cr lies 0.12 Å along the normal and 0.49 Å sideways from a site of Hf, with 5 Se at 2.44, 2.49 (×2), 2.52 and 2.54 Å and 4 Hf at 3.19, 3.25 and 3.71 (×2) Å. A site of Se is empty, and around it Hf–Hf is 4.25 Å, against 3.75 Å in the perfect sheet. The two sites are 2.67 Å apart."}], "run_times": ["r²SCAN+rVV10 single point in our DFT code (36 atoms): 17 s on 4 vCPUs (AMD EPYC).", "r²SCAN+rVV10 rough relaxations of the search, up to eight in turn, in our DFT code, 22 runs (35 atoms): 72 to 1,434 s each on 4 vCPUs (AMD EPYC 9755).", "relaxations with a learned potential, and not DFT (35 atoms): 7 s on one shared H100.", "r²SCAN+rVV10 single point in our DFT code, 4 runs (107 to 108 atoms): 53 to 273 s each on 16 vCPUs (AMD EPYC, AMD EPYC 9755).", "r²SCAN+rVV10 relaxation in our DFT code, 8 runs (107 atoms): 452 to 658 s each on 16 vCPUs (AMD EPYC 9755).", "HSE06 single point in our DFT code (108 atoms): 14 s on one H200.", "HSE06 relaxation in our DFT code, 6 runs (107 atoms): 25 to 41 s each on one H100.", "HSE06 search for a lower electronic state in our DFT code, 2 runs (107 atoms): 53 to 57 s each on one H100.", "r²SCAN+rVV10 search for a lower electronic state in our DFT code, 2 runs (107 atoms): 629 to 670 s each on 16 vCPUs (AMD EPYC 9755).", "screened hybrid single point in our DFT code (108 atoms): 35 s on one H200.", "screened hybrid single point with a search for a lower electronic state in our DFT code, 2 runs (107 atoms): 124 to 133 s each on one H100.", "rev-vdW-DF2 single point in our DFT code (108 atoms): 38 s on 16 vCPUs (AMD EPYC).", "rev-vdW-DF2 relaxation with a search for a lower electronic state in our DFT code, 2 runs (107 atoms): 504 to 542 s each on 16 vCPUs (AMD EPYC 9755).", "r²SCAN+rVV10 spin–orbit single point in our DFT code (108 atoms): 21 s on one H100.", "r²SCAN+rVV10 spin–orbit single point with a search for a lower electronic state in our DFT code, 2 runs (107 atoms): 46 to 47 s each on one H100."]}